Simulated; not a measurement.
{"material": "Fm-3m Fe₃Si(110) on P6₃/mmc PtSb(10-10)", "family": "joints between two conductors", "design": {"substrate": "PtSb", "film": "Fe3Si", "fit": 1}, "method": "One abrupt interface between two stoichiometric slabs in vacuum, at 0 K, with the film strained to the substrate. Indices are on the axes of each space group's standard setting. Each crystal was relaxed beforehand in r²SCAN+rVV10 in VASP. The learned potential PET-MAD ranked its faces and endings, and with D3 chose the arrangement, and but for magnetic metals and some other magnets set the film's thinning and inner displacements and each slab's far face, which DFT holds as they are. r²SCAN+rVV10 in our DFT code (PAW, 480 eV, dipole correction) relaxed up to 6 Å on each side of the interface, and the same atoms of each slab alone, for up to three pairs of endings. The values are those of the pair with the highest work of separation less the cost of its two cuts, which is the potential's less what the bare slabs gain in DFT.", "check_against_measurements": {"summary": "The works were compared with published values for 30 pairs. The 6 pairs of solid elements, whose values rest on estimated surface energies, were 0.27 J/m² off (root mean square), but the 24 of a metal on a carbide, nitride or boride, mostly measured as liquid drops and then raised by 28% (the median by which the solid metals' calculated surface energies exceed their liquids' measured surface tensions), were 1.3 J/m² too high on average, and their differences hardly beat predicting none (1.15 against 1.26 J/m²). The work functions of 41 faces, nearly all of elements, were 0.31 eV off, and 0.11 eV too low on average. Works between other compounds, and the distance, are unchecked. About a fifth of the library was added after this comparison: most of its magnets, ordered alloys and semimetals, every crystal of over 24 atoms, and those with Pr, Nd or a noble gas.", "properties": {"work of separation": {"bar": "missed, with an error in a change of 1.18 J/m², against a bar of 0.45 and 1.44 for predicting no change", "least_change_taken_as_resolved": "1.45 J/m²"}, "contact potential": {"bar": "missed, with an error in a change of 0.41 eV, against a bar of 0.30 and 0.82 for predicting no change", "least_change_taken_as_resolved": "0.45 eV"}}}, "warnings": ["r²SCAN often makes a magnetic metal's moments too large, as it may Fe₃Si's.", "Nothing tests how far the two crystals would react in time, or whether this interface could be grown. Other faces, endings or oxygen contents can give very different values."], "substrate": {"formula": "PtSb", "space_group": "P6_3/mmc", "lattice_lengths_A": [4.16, 4.16, 5.52], "face": "(10-10)", "cells_in_the_ending": 1, "outer_planes_before_relaxing": "Sb, Pt₂ at 1.2 Å, Sb at 2.4 Å", "on_the_relaxed_bare_face": "each element's outermost atom lies at a depth of 0.0 Å for Sb and 1.2 Å for Pt", "bare_work_function_eV": 4.63}, "film": {"formula": "Fe3Si", "space_group": "Fm-3m", "lattice_lengths_A": [5.609, 5.609, 5.609], "face": "(110)", "cells_in_the_ending": 1, "outer_planes_before_relaxing": "Fe₃Si, Fe₃Si at 2.0 Å", "on_the_relaxed_bare_face": "each element's outermost atom lies at a depth of 0.0 Å for Fe and 0.1 Å for Si", "note": "The lattice lengths are the unstrained crystal's, and the bare levels the strained film's.", "bare_work_function_eV": 4.74}, "fit": "1 cell of Fe₃Si(110) on 1 of PtSb(10-10), with [1-10] along [1-210], in 23.0 Å² and 40 atoms; the film is strained by +4.9% and −1.6% in the plane and −1.8% along its normal", "values": {"work_of_separation_J_per_m2": 2.29, "shortest_distance_across_A": 2.38, "contact_potential_eV": 0.11}, "standard_errors": {}, "definitions": {"work_of_separation_J_per_m2": "The energy to part the interface into two relaxed slabs, with the film still strained.", "shortest_distance_across_A": "The shortest distance between an atom of the substrate and one of the film.", "contact_potential_eV": "The film's work function less the substrate's, on the bare faces that join."}, "search": ["the learned potential PET-MAD, with D3's dispersion, relaxed 32 placings, and has a work of separation of 2.58 J/m² for this one", "PtSb ends, before relaxing and in one cell of its face, in Sb, Pt₂ at 1.2 Å, Sb at 2.4 Å", "Fe₃Si ends, before relaxing and in one cell of its face, in Fe₃Si, Fe₃Si at 2.0 Å", "the potential has no spin, and was given Cr in place of Fe", "in the search, magnetic Fe₃Si kept its bulk's structure throughout"], "other_endings": [], "bonding": "shortest distance across 2.38 Å (Si–Pt, the film's atom first); contacts within 1.17 times their covalent radii and 0.7 Å of both atoms' shortest: Si–Pt 4.4 per nm² at 2.38 Å, Fe–Sb 17.4 per nm² at 2.54–2.98 Å, Fe–Pt 13.1 per nm² at 2.68–2.90 Å", "magnetism": ["bulk Fe₃Si is ferromagnetic, with 2.1 to 2.6 µB on Fe and 6.5 µB for each formula unit, which came lowest from 10 collinear starts in VASP's r²SCAN before it was relaxed, by 89 meV for each magnetic atom; longer and non-collinear orders weren't tried, and the real crystal's may differ", "in our DFT code's spheres, which differ from VASP's, its magnetic atoms nearest the interface have 2.3 to 2.8 µB on Fe, against 2.8 µB on Fe at the bare face; inside the slab they have 2.2 to 2.7 µB on Fe", "with spins started as in the bulk, the joined cell has 42.6 µB, and its parts 43.8"], "moments_of_the_structures_atoms_bohr_magnetons": [-0.0, -0.0, -0.0, -0.0, -0.0, -0.0, -0.01, -0.0, -0.0, -0.01, -0.01, -0.0, 0.0, -0.01, 0.03, -0.02, 2.84, 2.69, 2.69, -0.11, 2.67, 2.21, 2.23, -0.09, 2.67, 2.26, 2.24, -0.08, 2.69, 2.28, 2.25, -0.08, 2.67, 2.18, 2.28, -0.09, 2.84, 2.54, 2.28, -0.09], "structure": {"cell_A": [[4.16, 0.0, 0.0], [0.0, 5.52, 0.0], [0.0, 0.0, 38.4]], "symbols": "Sb Pt Pt Sb Sb Pt Pt Sb Sb Pt Pt Sb Sb Pt Pt Sb Fe Fe Fe Si Fe Fe Fe Si Fe Fe Fe Si Fe Fe Fe Si Fe Fe Fe Si Fe Fe Fe Si", "substrate_atoms": 16, "positions_from_the_learned_potential_A": [[0.0, 1.38, 6.88], [2.07, 0.01, 8.09], [2.08, 2.75, 8.09], [4.16, 4.14, 9.13], [2.08, 1.38, 10.42], [4.16, 5.52, 11.58], [4.16, 2.76, 11.58], [2.08, 4.14, 12.76], [0.0, 1.38, 13.97], [2.08, 0.01, 15.03], [2.07, 2.75, 15.35], [4.16, 4.24, 16.22], [2.07, 1.49, 17.74], [4.15, 5.43, 18.51], [4.14, 2.37, 19.68], [2.06, 4.12, 19.6], [2.04, 1.31, 31.52], [4.12, 5.45, 31.52], [4.12, 2.69, 31.52], [2.04, 4.07, 31.52], [4.12, 4.07, 29.58], [2.04, 2.69, 29.58], [2.04, 5.45, 29.58], [4.12, 1.31, 29.58], [2.04, 1.31, 27.63], [4.12, 5.45, 27.63], [4.12, 2.69, 27.63], [2.04, 4.07, 27.63], [4.12, 4.07, 25.68], [2.04, 2.69, 25.68], [2.04, 5.45, 25.68], [4.12, 1.31, 25.68], [2.04, 1.31, 23.74], [4.12, 5.45, 23.74], [4.12, 2.69, 23.74], [2.04, 4.07, 23.74], [4.12, 4.07, 21.79], [2.04, 2.69, 21.79], [2.04, 5.45, 21.79], [4.12, 1.31, 21.79]], "relaxed_positions_A": [[0.0, 1.38, 6.88], [2.07, 0.01, 8.09], [2.08, 2.75, 8.09], [4.16, 4.14, 9.13], [2.08, 1.38, 10.42], [4.16, 5.52, 11.58], [4.16, 2.76, 11.58], [2.08, 4.14, 12.76], [0.0, 1.38, 13.97], [2.08, -0.0, 15.04], [2.08, 2.73, 15.31], [4.16, 4.2, 16.24], [2.07, 1.49, 17.73], [4.15, 5.46, 18.49], [4.14, 2.41, 19.74], [2.06, 4.19, 19.68], [2.04, 1.31, 31.68], [4.12, 5.45, 31.68], [4.12, 2.69, 31.68], [2.04, 4.07, 31.68], [4.12, 4.07, 29.74], [2.04, 2.69, 29.74], [2.04, 5.45, 29.74], [4.12, 1.31, 29.74], [2.04, 1.31, 27.79], [4.12, 5.45, 27.79], [4.12, 2.69, 27.79], [2.04, 4.07, 27.79], [4.12, 4.06, 25.79], [2.04, 2.7, 25.79], [2.04, 5.43, 25.79], [4.12, 1.31, 25.77], [2.04, 1.33, 23.84], [4.13, 5.43, 23.8], [4.12, 2.69, 23.75], [2.05, 4.06, 23.79], [4.13, 4.12, 21.8], [2.05, 2.56, 21.74], [2.05, 5.53, 21.84], [4.13, 1.26, 21.81]], "largest_force_eV_per_A": 0.074}, "run_times": ["structure search with the learned potential PET-MAD and D3 (40 atoms): 105 s on 16 vCPUs (AMD EPYC).", "r²SCAN+rVV10 relaxation of a slab in our DFT code, 3 runs (16 to 40 atoms): 29 to 455 s each on 16 vCPUs (AMD EPYC).", "r²SCAN+rVV10 single point of a slab in our DFT code, 3 runs (16 to 40 atoms): 17 to 232 s each on 16 vCPUs (AMD EPYC, Intel Xeon)."]}